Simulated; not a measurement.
{"formula": "KCuCl2", "space_group": "R-3m", "property": "lattice thermal conductivity", "of": {"temperature_K": 300}, "method": {"name": "harmonic phonons by finite displacements in r²SCAN+rVV10", "program": "Our DFT code for the forces and phonopy 4.13 for the interpolation, with our own scripts for the force constants and sums", "known_error": "In our tests of r²SCAN, 11 of 136 crystals with a measured structure had an imaginary mode, and in 7 crystals whose lowest mode was at 20i to 73i cm⁻¹, VASP's lay within 9 cm⁻¹ of it."}, "notes": ["Wavevectors q are in the reciprocal axes of the conventional cell.", "The remaining notes are on the crystal's structure and ground state.", "r²SCAN binds monovalent Cu in halides too weakly against divalent Cu and the metal, by 0.3 to 0.5 eV for each Cu atom in our tests against measurement. So it makes the real CuCl, CuBr and CuI unstable, and halides with less Cu too stable.", "r²SCAN+rVV10 puts Cu's and Ag's filled d levels too high, so such a compound's gap is typically 1 to 2 eV too narrow, and can close."], "values": {"conductivity_W_per_m_K": null}, "structure": {"cell": {"a": 4.653, "c": 21.659}, "sites": [["K", "3a", 0, 0, 0], ["Cu", "3b", 0, 0, 0.5], ["Cl", "6c", 0, 0, 0.4036]], "relaxed_in": "r²SCAN+rVV10", "starting_structure": "a calculated one from the Alexandria database"}, "ground_state": {"method": "r²SCAN+rVV10", "program": "our DFT code", "energy_above_hull_meV_per_atom": 110, "magnetic_order": "none"}, "notes_on_the_results": {"notes": ["No conductivity was calculated, since the Boltzmann equation needs every phonon to be real.", "There are imaginary modes at 2 of the 8 wavevectors that were calculated. The lowest calculated mode is 15i cm⁻¹ at q = (0, 1/2, 1). It has 45% of its kinetic energy on Cu, 30% on Cl and 25% on K. So the crystal would probably distort at 0 K, unless zero-point motion prevents it. Heat can make such a structure stable, which harmonic phonons can't show."]}, "run_times": {"this_property": ["Our DFT code, r²SCAN+rVV10 single point, 7 runs (4 atoms, 256 k-points): 15 to 24 s each on 4 vCPUs (Intel Xeon), summing to 2.5 min.", "Our DFT code, r²SCAN+rVV10 single point, 27 runs: from 6 s (8 atoms, 128 k-points) to 40 s (16 atoms, 64 k-points) on 16 vCPUs, summing to 9.0 min.", "Our DFT code, r²SCAN DFPT permittivity and Born charges with their ground state (4 atoms, 108 k-points, further k-points of its own for the field's response): 19 s on 4 vCPUs (Intel Xeon).", "phonopy, phonon spectrum and thermal properties from given force constants (4 atoms): 2 s on 4 vCPUs (AMD EPYC).", "phonopy, phonon density of states from given force constants (4 atoms): 2 s on 4 vCPUs (AMD EPYC).", "Together these used 2.6 vCPU-hours."]}}